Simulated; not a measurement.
{"formula": "SrCu3Sn4O12", "space_group": "Im-3", "property": "core-level binding energy in X-ray photoemission", "of": {"line": "Sn 3d5/2"}, "method": {"name": "HSE06 without the valence electrons' spin–orbit coupling, with a core electron taken out of one atom in a supercell of 80 atoms, and the valence electrons relaxed (ΔSCF)", "program": "dft", "known_error": "In our tests without moments, this calculation in HSE06 put 15 measured lines of elements past Ti too low by 0.4 to 2.8 eV, so only differences between one element's crystals should be set against measurements."}, "notes": ["The spins were started in the crystal's ferromagnetic order.", "Counted from the valence band's top, an energy tells as much of that top as of the atom's charge, and a spectrum that is counted from the Fermi level would lie higher.", "The energies are the calculation's own, with no measured line to set their scale. In the supercell, the DFT code's search for a lower state of the electrons was off. Satellites, vibrations and surfaces are left out.", "The remaining notes are on the crystal's structure and ground state.", "r²SCAN can choose the wrong magnetic order, or give one to a crystal that really has none."], "caution": "The crystal's structure or ground state is in some doubt; see the notes after the results.", "values": {"binding_energy_from_the_valence_band_top_eV": 481.26, "counted_from": "the valence band's top"}, "structure": {"cell": {"a": 7.695}, "sites": [["Sr", "2a", 0, 0, 0], ["Cu", "6b", 0, 0.5, 0.5], ["Sn", "8c", 0.25, 0.25, 0.25], ["O", "24g", 0, 0.1726, 0.3097]], "relaxed_in": "r²SCAN", "starting_structure": "a calculated one from the Materials Project"}, "ground_state": {"method": "r²SCAN", "program": "dft", "energy_above_hull_meV_per_atom": 23, "magnetic_order": "ferromagnetic"}, "notes_on_the_results": {"notes": ["The same calculation in plain r²SCAN gives 484.86 eV. Part of that difference is the core's own, and alike in all of the element's crystals.", "The hole leaves the supercell charged. The DFT code adds 0.40 eV for its periodic images, with the electrons' permittivity of 5.3 that it gives in PBEsol+U.", "The remaining notes are on the crystal's structure and ground state.", "Without a U, the gap in r²SCAN of a compound with moments on an open d shell can be several times too narrow."]}, "run_times": {"this_property": ["HSE06 single point (20 atoms, 32 k-points, spin-polarised): 31 s on 16 vCPUs (AMD EPYC).", "PBEsol+U DFPT permittivity and Born charges with their ground state (20 atoms, 5×5×5 k-mesh, 6×6×6 k-mesh for the field's response in a reduced basis, spin-polarised): 2.4 min on 16 vCPUs (AMD EPYC).", "pydefect, image-charge correction: 2 s on 4 vCPUs (AMD EPYC).", "HSE06 ΔSCF core-level binding energy from a ground state and a core-hole run (80 atoms, 2×2×2 k-mesh, spin-polarised): 52 min on 32 vCPUs (Intel Xeon).", "r²SCAN single point (20 atoms, 32 k-points, spin-polarised): 7 s on 4 vCPUs (Intel Xeon).", "r²SCAN ΔSCF core-level binding energy from a ground state and a core-hole run (80 atoms, 2×2×2 k-mesh, spin-polarised): 79 s on 16 vCPUs (AMD EPYC).", "Together these used 29 vCPU-hours."]}}